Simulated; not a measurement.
{"formula": "LaCo2SnSb", "space_group": "P4/nmm", "property": "electric field gradients and quadrupole couplings", "method": {"name": "r²SCAN", "program": "dft", "known_error": "In our tests on 74 crystals, none a known magnet or with a U, 83 quadrupole couplings lay typically 10% from the measured ones, but small ones can be far off, and in four salts with nearly degenerate d orbitals Fe's Mössbauer splittings were mostly 1.6 to 3 times too large."}, "notes": ["The gradients are for atoms at rest. Vzz is the tensor's principal value of largest size. A coupling is the size of eQVzz/h, for the isotope's tabulated quadrupole moment Q (Stone, IAEA, INDC(NDS)-0833, 2021). A site's number counts its element's sites in the structure's order.", "Spin–orbit coupling is left out, which can move the gradients at and beside Sn and Sb. In our tests it moved some heavy elements' by next to nothing, and Bi's in Bi₂Se₃ by over half.", "At La, Co1, Co2 and Sn, a coarser mesh of k-points may change the gradient by up to a quarter, or by 0.04 × 10²¹ V/m² where it is small.", "The gradients are those of the magnetic state, whose order, uneven filling of the orbitals or slight distortion can give a site a gradient or an asymmetry that the structure's symmetry forbids. Where it makes a site's atoms differ, the largest is given. An NQR line leaves out the hyperfine field of that order, which would split it.", "The remaining notes are on the crystal's structure and ground state.", "r²SCAN puts the magnetic metals Cr, Fe and Co too low in energy beside many of their compounds, so one that has been made can seem unstable, most of all where that element is among its competing phases. r²SCAN puts grey tin, the reference for Sn, about 0.1 eV per atom too far below white tin, the metal (against the real difference in Mehl et al., arXiv:2010.07168). So a metal's formation energy can be about 0.1 eV too high for each Sn atom, as our fit to measured intermetallics also finds, with a wide scatter. That changes its energy above the hull only where elemental Sn is a competing phase.", "r²SCAN can give a metal moments that are too large, or that the real one lacks, and can choose the wrong order."], "caution": "The crystal's structure or ground state is in some doubt; see the notes after the results.", "values": {"sites": {"La": {"Vzz_1e21_V_per_m2": 2.65, "asymmetry": 0.0, "isotope": "139La", "quadrupole_coupling_size_MHz": 13.2, "highest_NQR_line_MHz": 2.83}, "Co1": {"Vzz_1e21_V_per_m2": -4.4, "asymmetry": 0.0, "isotope": "59Co", "quadrupole_coupling_size_MHz": 44.6, "highest_NQR_line_MHz": 9.57}, "Co2": {"Vzz_1e21_V_per_m2": -0.9, "asymmetry": 0.0, "isotope": "59Co", "quadrupole_coupling_size_MHz": 9.19, "highest_NQR_line_MHz": 1.97}, "Sn": {"Vzz_1e21_V_per_m2": -10.7, "asymmetry": 0.0}, "Sb": {"Vzz_1e21_V_per_m2": -0.95, "asymmetry": 0.0, "Vzz_axis": "along c (towards a neighbouring Co)", "isotope": "121Sb", "quadrupole_coupling_size_MHz": 12.5, "highest_NQR_line_MHz": 3.74}}}, "structure": {"origin_choice": 2, "cell": {"a": 4.43, "c": 10.188}, "sites": [["La", "2c", 0.25, 0.25, 0.2406], ["Co", "2a", 0.75, 0.25, 0], ["Co", "2c", 0.25, 0.25, 0.6285], ["Sn", "2b", 0.75, 0.25, 0.5], ["Sb", "2c", 0.25, 0.25, 0.8728]], "relaxed_in": "r²SCAN", "starting_structure": "a calculated one from the Open Quantum Materials Database"}, "ground_state": {"method": "r²SCAN", "program": "dft", "energy_above_hull_meV_per_atom": 197, "magnetic_order": "antiferromagnetic", "kind_of_order_is_decided_in_this_method": false}, "notes_on_the_results": {"notes": ["By Löwdin's projections, Sb's p orbital along the axis of Vzz holds 1.23 electrons, and the two across it 1.24 each on average. These counts move charge from anions to cations, so they compare only between sites with like neighbours, and to about 0.03 electron. In our tests an imbalance of under 0.2 electron followed the gradient poorly.", "The remaining notes are on the crystal's structure and ground state.", "The magnetic order is undecided, since the lowest states are too close to rank with confidence."]}, "run_times": {"this_property": ["r²SCAN single point with electric field gradients, 2 runs (20 atoms, spin-polarised): 60 s (256 k-points) and 88 s (484 k-points) on 16 vCPUs.", "r²SCAN single point (20 atoms, 256 k-points, spin-polarised): 57 s on 16 vCPUs (AMD EPYC).", "Together these used 55 vCPU-minutes."]}}